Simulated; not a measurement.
{"step": "Al(C2H5)F2* → Al(C2H5)F* + F*", "face": "IrAl(110)", "about": "Part of a network of reactions for the thermal atomic layer deposition of IrAl on itself. The slab was cut from the crystal at rev-vdW-DF2's lattice (a = 3.006 Å), and is 6.5 Å thick, with its lowest 50% of atoms held and Al and Ir outermost. In rev-vdW-DF2 it had the lowest surface energy, by only 1 to 3%, of 8 endings of 5 low-index faces that aren't polar, each in its smallest cell, at chemical potentials midway between those of the film's equilibria with its two neighbouring solids. In rev-vdW-DF2's tests of this slab with Cl, CO and an adatom, a finer k-mesh than the energies' moved an energy of adsorption by up to 0.04 eV (2.2%), a wider cell (where the site was the same) by 0.02 eV (1.0%), and more held layers by 0.08 eV (4.1%), where the percentages are of those energies' mean size.", "method": "Plane-wave PAW DFT in our DFT code. rev-vdW-DF2 made the structures and vibrations, from starts that learned potentials proposed, and r²SCAN+rVV10, optB88-vdW and RPBE are single points on those structures. optB88-vdW is close kin to rev-vdW-DF2, so their agreement shows little, and RPBE has no dispersion, so it binds large fragments too weakly. A star marks what is adsorbed. Each fragment is alone in its cell on a clean face, where a film that grows is crowded and rough. Energies are electronic, with no zero-point energy unless they say so. The slab is Al32Ir32, with its lowest 32 atoms held, in a cell of 1.02 nm² by 25 Å, with a dipole correction. Its k-mesh is 2×2 shifted for structures and 3×3 for energies, which are extrapolated from a Gaussian smearing of 0.2 eV. Each energy had a search for lower electronic states. rev-vdW-DF2's also tested for a magnet, and the other methods have spin only where it found one. Wavenumbers are with the slab held still, so by the reduced mass the stretch of a bond to one of its atoms is too low, by up to about half where that atom is much the lighter. Reactants and products are each at their lowest found, and apart, from runs that aren't among those timed here. Free molecules and solids were relaxed in rev-vdW-DF2 too, in cells and meshes of their own, and each method has one cutoff for them and the slab. Atoms count as bonded within 1.22 times the sum of their covalent radii plus 0.1 Å, and hollows of different stacking aren't told apart.", "search": "The learned potential PET-MAD began 18 scans and 40 guesses with the bonds half made, and refined the lowest, which it also tried at 24 other places. Another learned potential climbed from 32 copies of the lowest tops. DFT tried 4 of the lowest paths, and a lower one may exist. Moves between sites and conformers are taken to be faster than the step. One calculator jumped between all these structures, which is the likely cause of any warning on its trajectory's energy.", "known_errors": ["Against 15 barriers of small molecules on Ru, Rh, Ir and NiAl, derived from measurements (three are those of functionals that match molecular beams, one of them RPBE), the mean absolute error was 0.41 eV (46% of the mean size) in rev-vdW-DF2, 0.50 (55%) in r²SCAN+rVV10, 0.35 (39%) in optB88-vdW and 0.16 (18%) in RPBE. On average rev-vdW-DF2 put the 7 from the gas 0.56 eV (77%) too low, the 5 splittings on the surface 0.29 eV (31%) too low and the 3 recombinations 0.28 eV (22%) too high. In rev-vdW-DF2, 29 differences between them of over 0.2 eV (0.87 on average) were 58% off, and 86% had the right sign. So rev-vdW-DF2 missed our pass mark (0.2 eV and 25%, with differences under 50% off and 85% right in sign). RPBE met it. Trends between faces are barely tested. No measured case had a halogen, a precursor or a large ligand, or was on Mo or a silicide.", "In all 26 whole reactions that were checked against tabulated enthalpies (of metal halides, carbonyls and RuO₄), all four methods put the way from the gaseous precursor to the film too far uphill, by a mean 1.6 to 1.9 eV a molecule (47% to 57% of the mean size). Their spread doesn't show this error, and how it's shared among the steps is unknown.", "A random 162 steps were searched again on PET-MAD alone, about three times as hard and from another seed. In rev-vdW-DF2 its top was over 0.1 eV lower (about 14% of a typical barrier) in 24, and that much higher in 11. Only 10 of the lower ones were converged saddles that lead to the products, and those were at most 0.5 eV lower.", "As a test of the program alone, VASP made r²SCAN+rVV10 single points on the same structures for 1099 steps of smaller fragments without spin. Its barriers differed from our DFT code's by a mean 0.004 eV (0.6% of their mean size), and by at most 0.03."], "outcome": "The top is a saddle that was converged on DFT's forces, with a negative curvature along its mode. DFT relaxations from its two sides gave the structures before and after it. Those could stop at 0.05 eV/Å, so either may be a shelf and no true minimum.", "top_above_the_reactants_eV": {"rev-vdW-DF2": 0.7, "r²SCAN+rVV10": 0.79, "optB88-vdW": 0.7, "RPBE": 0.66, "range": "0.13 eV, 18% of their mean size (0.09 eV without RPBE)"}, "top_above_the_free_molecule_eV": {"rev-vdW-DF2": -1.42, "r²SCAN+rVV10": -1.61, "optB88-vdW": -1.54, "RPBE": -0.61, "range": "1.00 eV, 77% of their mean size (0.19 eV without RPBE)", "signs": "agree"}, "reaction_energy_eV": {"rev-vdW-DF2": 0.69, "r²SCAN+rVV10": 0.78, "optB88-vdW": 0.7, "RPBE": 0.61, "range": "0.17 eV, 24% of their mean size (0.09 eV without RPBE)", "signs": "agree"}, "rates": {"about": "By transition-state theory, at kT/h over the highest in free energy of the top and the two sides, with no tunnelling, diffusion or count of equivalent paths. Where two fragments meet, a constant is per site, and is to be multiplied by both coverages. The adsorbate's atoms vibrate harmonically on a rigid slab, with imaginary modes and those under 50 cm⁻¹ raised to that, which understates the entropy of what is loosely bound.", "°C": [200, 300, 400], "forward": {"rev-vdW-DF2_zero_point_change_to_the_top_eV": -0.03, "rev-vdW-DF2_prefactor_over_the_top_at_300_°C_per_s": "1.2e+13", "log10_rate_constant_per_s": {"rev-vdW-DF2": [5.8, 7.1, 8.0], "r²SCAN+rVV10": [4.9, 6.4, 7.4], "optB88-vdW": [5.8, 7.1, 8.0], "RPBE": [6.3, 7.5, 8.4], "range": [1.4, 1.1, 1.0], "range_without_RPBE": [0.9, 0.7, 0.6]}}, "backward": {"rev-vdW-DF2_zero_point_change_to_the_top_eV": 0.0, "rev-vdW-DF2_prefactor_over_the_top_at_300_°C_per_s": "2.1e+12", "log10_rate_constant_per_s": {"rev-vdW-DF2": [12.2, 12.2, 12.2], "r²SCAN+rVV10": [12.2, 12.2, 12.2], "optB88-vdW": [12.3, 12.3, 12.3], "RPBE": [11.8, 11.9, 12.0], "range": [0.5, 0.4, 0.3], "range_without_RPBE": [0.1, 0.1, 0.1]}}, "from_the_gas": {"about": "Of an ideal gas that is trapped at every collision, and then either leaves or takes this step, on 15 sites a nm².", "collisions_per_site_and_s_at_10_Pa": [8300.0, 7600.0, 7000.0], "log10_chance_per_collision": {"rev-vdW-DF2": [0.0, 0.0, 0.0], "r²SCAN+rVV10": [0.0, 0.0, 0.0], "optB88-vdW": [0.0, 0.0, 0.0], "RPBE": [0.0, -0.3, -0.8], "range": [0.0, 0.3, 0.8], "range_without_RPBE": [0.0, 0.0, 0.0]}}}, "in_rev-vdW-DF2": {"apart": {"Al(C2H5)F2*": "Al to 2 Al and 1 Ir; F to 1 Al (×2)", "Al(C2H5)F*": "Al to 2 Al and 2 Ir; F to 1 Al", "F*": "F to 1 Al"}, "along_the_path": {"before": {"eV_against_the_top_on_the_structures_mesh": -0.68, "parting_Al1–F9_Å": 1.83, "bonded": "Al to 2 Al and 1 Ir; F to 1 Al (×2)"}, "top": {"eV_against_the_top_on_the_structures_mesh": 0.0, "parting_Al1–F9_Å": 3.01, "bonded": "Al to 1 Al and 2 Ir; F to 1 Al (×2)"}, "after": {"eV_against_the_top_on_the_structures_mesh": -0.04, "parting_Al1–F9_Å": 3.69, "bonded": "Al to 2 Al and 2 Ir; F to 1 Al (×2)"}}, "at_the_top": {"bonds_to_the_slab_Å": {"Al1–Ir(s)": [2.44, 2.96], "Al1–Al(s)": [2.75], "F9–Al(s)": [1.71], "F10–Al(s)": [1.92]}, "own_bonds_Å": {"Al1–C2": 1.96, "C2–C5": 1.53, "Al1–F10": 1.8}, "bader_charge_e": -0.38, "bader_charges_e": {"Al1": 2.14, "C2": -0.68, "C5": 0.03, "F9": -0.89, "F10": -0.95}, "work_function_eV": {"clean": 5.22, "with_it": 5.32}, "d_band_centre_of_the_bonded_atoms_when_clean_eV": -1.69, "largest_move_of_a_slab_atom_Å": 0.53, "wavenumbers_cm-1": "87i 10 64 75 100 112 125 169 213 237 274 317 519 539 587 629 895 930 986 1160 1208 1364 1389 1438 1454 2917 2918 2956 2977 2980", "structure_Å": "Al1 0.00 0.00 1.99; C2 -0.69 0.59 3.72; H3 0.13 1.08 4.26; H4 -0.93 -0.33 4.29; C5 -1.92 1.51 3.65; H6 -2.29 1.77 4.65; H7 -2.76 1.04 3.10; H8 -1.69 2.46 3.13; F9 0.05 -3.00 2.23; F10 1.71 -0.57 2.05; Al(s) 1.91 -0.74 0.15; Ir(s) 0.93 1.76 -0.20; Ir(s) -0.79 -0.69 -0.22; Al(s) 0.05 -3.11 0.53"}}, "notes": ["No barrier was sought between the gas and its adsorbed state."], "run_times": ["a search for a fragment's poses with the learned potential PET-MAD (74 atoms): 322 s on 16 vCPUs (AMD EPYC).", "a search for a step's saddles with the learned potential PET-MAD (74 atoms): 900 s on 16 vCPUs (Intel Xeon).", "rev-vdW-DF2 search for a saddle and its ends in our DFT code, with the learned potential PET-MAD choosing the steps, 2 runs (74 atoms): 268 to 649 s each on 16 vCPUs (AMD EPYC, Intel Xeon).", "rev-vdW-DF2 relaxation of a slab in our DFT code (64 atoms): 18 s on 16 vCPUs (AMD EPYC).", "rev-vdW-DF2 single point on a slab in our DFT code, with a search for lower electronic states, 3 runs (64 to 74 atoms): 13 to 163 s each on 16 vCPUs (AMD EPYC).", "r²SCAN+rVV10 single point on a slab in our DFT code, with a search for lower electronic states, 2 runs (64 to 74 atoms): 79 to 109 s each on 16 vCPUs (AMD EPYC).", "optB88-vdW single point on a slab in our DFT code, with a search for lower electronic states, 2 runs (64 to 74 atoms): 30 to 52 s each on 16 vCPUs (AMD EPYC, Intel Xeon).", "RPBE single point on a slab in our DFT code, with a search for lower electronic states, 2 runs (64 to 74 atoms): 19 to 32 s each on 16 vCPUs (AMD EPYC).", "searches for saddles and their ends with a learned potential, and not DFT (74 atoms): 18 s on one shared H100.", "rev-vdW-DF2 force constants of an adsorbate by finite differences in our DFT code, 2 runs (74 atoms): 305 to 449 s each on 16 vCPUs (AMD EPYC, Intel Xeon)."]}